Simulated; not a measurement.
{"subject": "Segregation of S in place of Ni to the (110) twin boundary of NiSi (MnP type)", "series": ["Guests in place of Ni at the (110) twin boundary of NiSi (MnP type), in which the guest changes", "S in place of Ni at the grain boundaries of NiSi (MnP type), in which the boundary changes"], "method": "Plane-wave PAW r²SCAN, at a cutoff of 480 eV, with no spin–orbit coupling, zero-point energy or entropy. The periodic cell has 144 sites and one guest for every 0.68 nm² of the boundary, 8.3 Å from its images. Its size is fixed, and its second boundary, whose atoms are held, is 12.5 Å away. The learned potential PET-MAD proposed forms at the boundary from 42 starts. r²SCAN relaxed 7 of those forms, mostly the likeliest to be lowest. The perfect crystal, in a cell of 96 sites, was searched likewise. Throughout, the perfect crystal included, the guest replaces one Ni atom. It may prefer another sort of site, which isn't compared here. A guest beside a vacancy wasn't tried, and a large one may lie lower there. Relaxations ran to 0.015 eV/Å, looser than the program's default, on 6 k-points with a Gaussian smearing of 0.25 eV. Each energy is a single point on 36 k-points, at a smearing of 0.15 eV, with a search for lower electronic states, extrapolated to no smearing. In those the program solves a few k-points and interpolates to the rest, which isn't its default, and the search's trials take a coarser mesh. The other cells' meshes are about as dense. The other methods are such single points on r²SCAN's lowest structures, scaled to their own volume of NiSi: PBEsol (360 eV, lengths × 0.9978) and RPBE (360 eV, lengths × 1.0162). Neighbours are an element's atoms up to 1.25 times as far as its nearest. A segregation energy is a form's energy less that of the guest's lowest form in the perfect crystal, so a negative one means that the boundary binds it. Whether the guest would dissolve or precipitate isn't tested.", "known_errors": "In our tests on 6 cases in conducting compounds, twice the area moved the lowest segregation energy by 0.03 eV on average (3% of the mean size, and at most 0.05 eV), and the change in the work of separation by 0.02 eV on average (2% of the mean size, and at most 0.03 eV). Harder searches on other potentials found a form over 0.05 eV lower, in the bulk or at the boundary, in 1 of 20 random cases, and on the faces in 1 of 20. The wider cells were of NiAl, RuAl and TiN, the searches were in those, ZrN and TaN, and neither had a silicide or an antisite.", "lab_check": "Too few measurements could be compared to pass or fail our segregation energies in conducting compounds. Against the only one, a loosely measured free energy in NiAl, r²SCAN bound the guest too strongly, by 438% of the measured size.", "clean_boundary": {"method": "r²SCAN", "crystal": "MnP type", "disorientation_deg": 66.63, "energy_J_m2": 0.647, "excess_volume_A": -0.05, "work_of_separation_J_m2": 3.24, "roomiest_hole_radius_A": 1.94, "roomiest_hole_radius_in_the_bulk_A": 1.93, "repeat_in_coincidence_cells": 1, "found_by": "A search of 999 trials on interatomic potentials, ranked by the learned PET-MAD, varied the grains' slide, the boundary's number of atoms and its repeat, at the crystal's composition. r²SCAN relaxed the lowest candidates, and this is the lowest of those that ended soundly, or the simplest that ties with it."}, "in_the_perfect_crystal": [{"form": "in place of Ni", "r²SCAN": {"site_without_the_guest": {"neighbours": "6 Si at a mean 2.34 Å and 4 Ni at a mean 2.67 Å", "Voronoi_volume_A3": 11.5}, "guest_off_that_site_A": 0.6, "guest_to_neighbours_A": {"Si": [2.2, 2.2, 2.37, 2.52], "Ni": [2.22]}, "guest_Voronoi_volume_A3": 13.3, "largest_move_of_the_host_A": 0.32, "guest_Bader_charge_e": -1.46}}], "at_the_boundary": [{"form": "in place of Ni, 2.9 Å from the plane", "such_places_per_nm2": 5.88, "r²SCAN": {"site_without_the_guest": {"neighbours": "6 Si at a mean 2.34 Å and 5 Ni at a mean 2.79 Å", "Voronoi_volume_A3": 11.5}, "guest_off_that_site_A": 0.64, "guest_to_neighbours_A": {"Ni": [2.25, 2.73], "Si": [2.25, 2.25, 2.28, 2.64, 2.69, 2.71]}, "guest_Voronoi_volume_A3": 13.1, "largest_move_of_the_host_A": 0.55, "guest_Bader_charge_e": -1.41, "segregation_energy_eV": -0.59}}, {"form": "in place of Ni, 1.8 Å from the plane (the roomiest site)", "such_places_per_nm2": 5.88, "r²SCAN": {"site_without_the_guest": {"neighbours": "6 Si at a mean 2.39 Å and 5 Ni at a mean 2.69 Å", "Voronoi_volume_A3": 11.8}, "guest_off_that_site_A": 0.64, "guest_to_neighbours_A": {"Si": [2.22, 2.27, 2.33, 2.54], "Ni": [2.25]}, "guest_Voronoi_volume_A3": 13.7, "largest_move_of_the_host_A": 0.41, "guest_Bader_charge_e": -1.36, "segregation_energy_eV": -0.39}}, {"form": "in place of Ni, 1.6 Å from the plane", "such_places_per_nm2": 5.88, "r²SCAN": {"site_without_the_guest": {"neighbours": "6 Si at a mean 2.38 Å and 5 Ni at a mean 2.66 Å", "Voronoi_volume_A3": 11.4}, "guest_off_that_site_A": 0.6, "guest_to_neighbours_A": {"Ni": [2.19], "Si": [2.21, 2.25, 2.33, 2.46]}, "guest_Voronoi_volume_A3": 13.3, "largest_move_of_the_host_A": 0.31, "guest_Bader_charge_e": -1.44, "segregation_energy_eV": -0.35}}, {"form": "in place of Ni, 2.7 Å from the plane", "such_places_per_nm2": 5.88, "r²SCAN": {"site_without_the_guest": {"neighbours": "6 Si at a mean 2.34 Å and 5 Ni at a mean 2.81 Å", "Voronoi_volume_A3": 11.6}, "guest_off_that_site_A": 0.57, "guest_to_neighbours_A": {"Si": [2.18, 2.23, 2.3, 2.65], "Ni": [2.22]}, "guest_Voronoi_volume_A3": 13.6, "largest_move_of_the_host_A": 0.35, "guest_Bader_charge_e": -1.48, "segregation_energy_eV": -0.28}}, {"form": "in place of Ni, on the plane (the tightest site)", "such_places_per_nm2": 5.88, "r²SCAN": {"site_without_the_guest": {"neighbours": "6 Si at a mean 2.32 Å and 5 Ni at a mean 2.78 Å", "Voronoi_volume_A3": 11.2}, "guest_off_that_site_A": 0.77, "guest_to_neighbours_A": {"Ni": [2.22, 2.26], "Si": [2.25, 2.28, 2.4, 2.81]}, "guest_Voronoi_volume_A3": 13.0, "largest_move_of_the_host_A": 0.54, "guest_Bader_charge_e": -1.29, "segregation_energy_eV": -0.03}}], "lowest_form": {"segregation_energy_eV": {"r²SCAN": -0.59, "PBEsol": -0.62, "RPBE": -0.5}, "agreement": "The methods agree on the sign. In r²SCAN, PBEsol and RPBE the boundary binds the guest. They span 0.12 eV, or 19% of the largest."}, "cohesion": {"method": "The cell is parted at a cut whose work is within 3% of the least that was found for the clean boundary, by 13 Å of vacuum, with a dipole correction, and relaxed. The change in the work of separation is the guest's energy on the faces less that in its lowest form at the boundary (Rice and Wang's measure), so a positive one strengthens it and a negative one embrittles it. This is ideal brittle parting, with no plasticity, and it matters only as far as the guest gathers there. r²SCAN relaxed 5 of the potential's forms on the faces.", "lab_check": "Too few measurements could be compared to pass or fail our changes to cohesion in conducting compounds. r²SCAN had the right sign for 0 of 2 guests that mechanical tests find to strengthen NiAl's boundaries, or for 2 of 2 with the guest left where the cut finds it. No other compound was checked.", "doubts": ["Some of these results are doubtful; see the notes after them."], "with_the_guest_in_its_lowest_form_on_or_just_under_either_face": {"form": "0.8 Å beyond the outermost plane of a face that ends in Ni and Si, with one Ni site left empty 2.6 Å away", "r²SCAN": {"site_without_the_guest": {"neighbours": "4 Si at a mean 2.18 Å and 3 Ni at a mean 2.75 Å"}, "guest_off_that_site_A": 2.63, "guest_to_neighbours_A": {"Si": [2.19, 2.25], "Ni": [2.42]}, "largest_move_of_the_host_A": 3.07, "guest_Bader_charge_e": -1.18, "change_in_work_function_eV": 0.07, "segregation_energy_eV": -4.92}, "change_in_work_of_separation_eV_per_guest": {"r²SCAN": -4.33, "PBEsol": -4.07, "RPBE": -3.9}, "at_this_coverage": {"r²SCAN": {"J_m2": -1.02, "percent_of_the_clean_work": -31.5}}, "agreement": "The methods agree on the sign. In r²SCAN, PBEsol and RPBE it lowers the work of separation of the boundary. They span 0.43 eV, or 10% of the largest."}, "with_the_guest_left_where_that_cut_finds_it": {"form": "0.6 Å beyond the outermost plane of a face that ends in Ni and Si, with one Ni site left empty 2.6 Å away", "r²SCAN": {"site_without_the_guest": {"neighbours": "6 Si at a mean 2.36 Å and 4 Ni at a mean 2.61 Å", "Voronoi_volume_A3": 12.0}, "guest_off_that_site_A": 2.64, "guest_to_neighbours_A": {"Si": [2.15], "Ni": [2.26, 2.4]}, "largest_move_of_the_host_A": 1.49, "guest_Bader_charge_e": -0.97, "change_in_work_function_eV": 0.11, "segregation_energy_eV": -2.78}, "change_in_work_of_separation_eV_per_guest": {"r²SCAN": -2.18, "PBEsol": -1.88, "RPBE": -2.02}, "at_this_coverage": {"r²SCAN": {"J_m2": -0.51, "percent_of_the_clean_work": -15.8}}, "agreement": "The methods agree on the sign. In r²SCAN, PBEsol and RPBE it lowers the work of this parting, which isn't the easiest. They span 0.30 eV, or 14% of the largest."}, "notes_on_the_results": {"doubts": ["So its faces are metastable, and the value of a guest that disturbs them is unsure by up to about 0.3 eV."]}}, "structure": {"about": "The lowest form at the boundary, relaxed in r²SCAN, in Å, from the guest outwards. The boundary is normal to z.", "cell": [[5.569, 6.108, 0.0], [-5.569, 6.108, 0.0], [0.0, 0.0, 25.082]], "atoms": "S 0.00 0.00 0.00; Ni -0.04 -1.89 -1.22; Si -0.74 1.94 -0.87; Si -0.83 -0.06 2.10; Si -2.11 -0.75 -0.43; Si 1.30 -0.21 -2.29; Si 2.11 1.38 0.94; Si 1.25 -2.28 0.76; Ni -0.03 2.15 1.69; Ni 2.81 1.18 -1.30; Ni 2.75 -0.78 1.68; Ni 0.61 -1.60 2.92; Ni -2.92 1.18 -1.32; Ni 0.63 1.99 -2.71; Ni -2.95 -0.79 1.65; Si 1.28 0.65 3.23; Ni -2.20 -0.98 -2.69; Ni -2.17 -2.92 0.24; Si -1.58 1.26 -3.19; Si 2.11 -2.64 -1.73; Si -1.52 -2.47 2.49; Si -3.42 1.49 0.99; Ni -2.15 3.26 0.19; Ni -2.20 1.47 2.94; Si 3.93 -0.58 -0.33; Si 1.12 3.85 0.69; Ni -0.05 -0.12 -4.14; Ni -0.03 -3.99 1.60; Si -0.60 -4.21 -0.76; Ni -0.06 4.12 -1.28; Si -0.64 -2.37 -3.56; Si 2.14 3.38 -1.76; Ni 3.44 -0.98 -2.63; Si -1.50 3.66 2.56; Ni 3.43 1.46 2.91; Ni -0.09 2.36 4.28; Ni 0.64 -4.08 -2.72; Si -4.42 -0.26 -2.23; Ni -4.96 0.11 0.03; Si -0.64 -1.51 4.86; Si 2.17 -0.86 -4.57; Ni 2.75 -0.86 4.25; Ni -2.80 -0.88 4.25; Si -0.64 3.72 -3.58; Si 4.88 -0.04 1.95; Si 4.04 1.32 -3.21; Si 2.07 3.03 3.89; Si 2.06 -3.05 3.91; Si 1.24 1.58 -5.01; Ni 0.61 4.51 2.97; Si -1.59 0.89 5.17; Si -4.33 0.62 3.36; Ni 0.65 0.22 5.63; Ni -0.09 -3.76 4.25; Ni 2.73 3.01 -4.08; Ni 2.73 -3.11 -4.05; Si -3.45 -0.85 -4.58; Ni -2.15 0.85 -5.45; Ni 0.63 -2.28 -5.48; Si -0.62 -0.57 -6.38; Ni 3.42 0.86 -5.46; Si 3.98 0.89 5.16; Ni 0.62 3.83 -5.50; Si -0.66 4.61 4.87; Si 1.20 2.44 6.20; Ni -2.16 -2.93 5.78; Si 1.24 -4.53 -5.01; Si -1.56 -3.03 -6.01; Si -1.57 3.07 -6.01; Ni -2.16 3.18 5.80; Si 2.14 -1.19 6.56; Ni -0.06 1.66 -6.91; Ni -0.07 5.99 -4.15; Si 1.20 -3.67 6.20; Ni -0.05 -1.95 7.08; Ni 2.74 -1.31 -6.78; Ni -2.83 -1.31 -6.79; Si -3.41 -1.20 6.56; Ni -4.93 0.21 5.67; Si -0.63 0.31 7.56; Ni 2.74 1.04 7.11; Ni -2.83 1.03 7.12; Si 2.18 0.98 -7.41; Si 4.94 -0.56 -6.39; Si -3.39 0.98 -7.41; Ni -0.06 -4.44 -6.92; Ni -0.05 4.16 7.09; Si 1.24 -2.75 -7.71; Ni 0.68 -0.49 -8.31; Si 1.24 3.36 -7.71; Si -1.56 2.74 8.01; Ni 0.64 2.02 8.45; Si -1.57 -3.36 8.01; Ni -2.15 -1.10 8.50; Si -1.47 -1.21 -8.67; Ni -2.17 2.72 -8.34; Si 4.92 0.32 7.58; Ni 3.41 -1.10 8.50; Si 1.22 -1.82 8.99; Ni -2.17 -3.39 -8.34; Si -0.67 1.20 -9.23; Ni 0.64 -4.09 8.45; Si 2.16 0.62 9.38; Ni -4.89 -0.49 -8.31; Si 4.10 -1.21 -8.67; Ni -0.04 -0.09 9.87; Si -3.41 0.62 9.38; Ni -0.02 -2.69 -9.64; Si 1.22 4.29 8.99; Ni 2.76 0.37 -9.65; Ni -2.80 0.37 -9.65; Ni -0.02 3.42 -9.64; Si 2.11 -1.85 -10.05; Si -0.67 -4.91 -9.23; Si -0.63 2.17 10.36; Ni 2.74 2.90 9.92; Ni -2.83 2.89 9.92; Si -3.46 -1.85 -10.05; Si 1.31 1.85 -10.62; Ni 0.62 -0.33 -10.95; Si -1.55 -1.51 10.80; Si -0.63 -3.94 10.36; Ni -2.11 2.56 -10.98; Ni 0.64 -2.23 11.25; Ni -2.14 0.75 11.28; Si 1.31 -4.26 -10.62; Ni -0.04 6.01 9.87; Si 4.02 -1.51 10.80; Si -1.54 0.31 -11.57; Ni -2.11 -3.54 -10.98; Ni 3.42 0.75 11.28; Si 1.23 0.00 11.81; Ni 0.64 3.88 11.25; Ni -4.95 -0.33 -10.95; Si -0.60 -2.08 -11.88; Si 4.03 0.31 -11.57; Si -0.60 4.02 -11.87; Si -4.34 0.00 11.81; Si 2.17 2.47 12.17; Ni -0.03 1.73 -12.50; Ni 2.73 -1.41 -12.37; Ni -2.84 -1.41 -12.37; Si 2.17 -3.64 12.17; Ni -0.04 -4.38 -12.50"}, "run_times": ["relaxations with the learned potential PET-MAD, which propose the guest's sites, 3 runs (96 to 144 atoms): 153 to 396 s each on 16 vCPUs (AMD EPYC).", "r²SCAN relaxation, 25 runs (96 to 144 atoms): 98 to 1,663 s each on 8 vCPUs (AMD EPYC).", "r²SCAN single point, with a search for lower electronic states, in the DFT code, 2 runs (96 atoms): 336 to 449 s each on 8 vCPUs (AMD EPYC).", "PBEsol stresses of the perfect crystal, for its lattice, in the DFT code (8 atoms): 54 s on 16 vCPUs (AMD EPYC).", "PBEsol single point, with a search for lower electronic states, in the DFT code, 2 runs (96 atoms): 165 to 221 s each on 8 vCPUs (AMD EPYC).", "RPBE stresses of the perfect crystal, for its lattice, in the DFT code (8 atoms): 49 s on 16 vCPUs (AMD EPYC).", "RPBE single point, with a search for lower electronic states, in the DFT code, 2 runs (96 atoms): 156 to 215 s each on 8 vCPUs (AMD EPYC).", "r²SCAN single point, with a search for lower electronic states, in the DFT code, 7 runs (144 atoms): 33 to 67 s each on one H200.", "PBEsol single point, with a search for lower electronic states, in the DFT code, 4 runs (144 atoms): 23 to 37 s each on one H200.", "PBEsol single point, with a search for lower electronic states, in the DFT code (144 atoms): 23 s on one H100.", "RPBE single point, with a search for lower electronic states, in the DFT code, 4 runs (144 atoms): 17 to 29 s each on one H200.", "RPBE single point, with a search for lower electronic states, in the DFT code (144 atoms): 23 s on one H100.", "r²SCAN single point, with a search for lower electronic states, in the DFT code (144 atoms): 649 s on 16 vCPUs (AMD EPYC).", "r²SCAN single point, with a search for lower electronic states, in the DFT code (144 atoms): 57 s on one H100."]}